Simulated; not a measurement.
{"formula": "EuAu2Si2", "space_group": "I4/mmm", "property": "magnetic moments under pressure", "method": {"name": "r²SCAN, from cells of slightly less and more volume with the shape and atoms relaxed, at 0 K", "program": "dft", "known_error": "In our tests of r²SCAN on three strongly magnetic metals, the net moment's fall with pressure was within 12% of the measured one in two of them, but three times too small in YFe₂, and in 29 crystals whose d ln m/d ln V was 1 or more, another meta-GGA found no magnetic order in half, and typically differed by a factor of two in the rest."}, "notes": ["The values leave out spin–orbit coupling.", "The remaining notes are on the crystal's structure and ground state.", "r²SCAN puts Eu's filled 4f levels too high, which narrows the gap of a compound of divalent Eu or closes it, and its volume can be 5% too small.", "r²SCAN can choose the wrong magnetic order in a metal."], "structure": {"cell": {"a": 4.353, "c": 10.139}, "sites": [["Eu", "2a", 0, 0, 0], ["Au", "4d", 0, 0.5, 0.25], ["Si", "4e", 0, 0, 0.385]], "relaxed_in": "r²SCAN", "starting_structure": "a measured one from the Crystallography Open Database"}, "values": {"log_moment_slope_with_log_volume": 0.03, "hydrostatic_bulk_modulus_GPa": 103}, "ground_state": {"method": "r²SCAN", "program": "dft", "energy_above_hull_meV_per_atom": 0, "magnetic_order": "antiferromagnetic"}, "notes_on_the_results": {"notes": ["With 2% less and more volume (steps of 0.02 in ln V), and the shape and atoms relaxed, in the same magnetic order, the pressure changes by +2.16 and −1.96 GPa, which is a bulk modulus of 103 GPa. Each 1% of volume changes a by 0.40% and c by 0.20%.", "The integral of the spin density's size, which is 1.40 μB per atom, changes by −0.06% when squeezed and by +0.06% when stretched, so d ln m/d ln V is 0.03.", "The remaining notes are on the crystal's structure and ground state.", "Spin–orbit coupling takes the ground state's density of states at the Fermi level from 0.47 to 0.58 per eV per atom."]}, "run_times": {"this_property": ["r²SCAN relaxation in a fixed cell, 7 runs (10 atoms, 480 k-points, spin-polarised): from 26 s (1 step) to 44 s (3 steps) on 16 vCPUs (AMD EPYC), summing to 4.1 min."]}}